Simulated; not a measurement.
{"formula": "Zr13Fe2", "space_group": "P-1", "property": "relaxed structure and formation energy", "method": {"name": "r²SCAN", "program": "dft", "known_error": "On magnetic metals in our tests, it missed measured formation enthalpies by 0.08 eV per atom and volumes by 2% on average. Its competing phases and elements may have used any of our builds. Put on one zero, their energies agreed within 0.13 meV per atom in nine of ten, but about one magnetic run in fifty ended in another state."}, "notes": ["A learned potential took the relaxation's first steps, and DFT finished it. No distortion of lower symmetry was looked for, except any that an order of spins or orbitals brings, so the crystal may be unstable against one.", "The hull is built from a list of measured and predicted phases of these elements, in the same method. Most of those were relaxed by a learned potential and then loosely by DFT, which in a few left the potential's cell as it was.", "In our tests the cohesive energies of 22 transition metals missed by 0.4 eV per atom on average, and a compound carries its elements' errors in proportion.", "The states at the Fermi level are averaged over about 0.1 eV.", "A label such as Zr1 counts that element's sites, in the structure's order.", "The formation energy is relative to ω-Zr (lower in r²SCAN than its usual form) and ferromagnetic bcc Fe.", "Our list of phases has no other structure of this formula, so none was compared.", "r²SCAN puts the magnetic metals Cr, Fe and Co too low in energy beside many of their compounds, so one that has been made can seem unstable, most of all where that element is among its competing phases. In our tests, the formation energies of CoSb, Co₂P, Zr₂Co, HfCo₂, FeGe, FeSi and Cr₃Si lay about 0.1 to 0.2 eV per atom above measured ones, but those of Pt's alloys with Cr or Fe (CrPt₃, FePt, FePt₃ and Fe₃Pt) lay about as far below.", "r²SCAN can give a metal moments that are too large, or that the real one lacks, and can choose the wrong order."], "values": {"formation_energy_eV_per_atom": 0.036, "energy_above_hull_meV_per_atom": 76, "cohesive_energy_eV_per_atom": 5.52, "band_gap_eV": 0.0, "states_at_fermi_level_per_eV_per_atom": 1.07, "unenhanced_sommerfeld_coefficient_mJ_per_K2_per_mol_of_atoms": 2.52, "density_g_per_cm3": 6.67, "volume_Å3_per_atom": 21.54, "magnetic_order": "antiferromagnetic", "kind_of_order_is_decided_in_this_method": true, "net_moment_μB_per_formula_unit": 0.0, "dimensions_of_bonding": 3, "is_polar": false, "nearest_neighbours_Å": {"Zr–Fe": 2.63, "Zr–Zr": 2.92}, "neighbours": {"Zr1": "12 Zr at 3.06 to 3.41 Å", "Zr2 and Zr7": "1 Fe at 2.63 to 2.65 Å and 12 Zr at 3.10 to 3.64 Å", "Zr3": "2 Fe at 2.67 and 2.75 Å (94° apart) and 10 Zr at 3.05 to 3.42 Å", "Zr4 and Zr6": "1 Fe at 2.64 to 2.66 Å and 11 Zr at 2.92 to 3.79 Å [more Fe from 3.53 Å]", "Zr5": "1 Fe at 2.66 Å and 11 Zr (10 at 2.94 to 3.38 and 1 at 3.79 Å) [1 more Fe at 3.65 Å]", "Fe": "7 Zr at 2.63 to 2.75 Å"}, "shortest_distances_of_other_pairs_Å": {"Fe–Fe": 3.97}, "lowest_mixture_of_other_formulas": [{"formula": "Zr", "share_of_atoms": 0.8}, {"formula": "ZrFe2", "space_group": "Fd-3m", "share_of_atoms": 0.2, "formation_energy_eV_per_atom": -0.199, "structure_is_from": "the Materials Project"}], "energy_above_that_mixture_meV_per_atom": 76}, "structure": {"cell": {"a": 5.713, "b": 5.75, "c": 10.549, "alpha": 104.62, "beta": 102.24, "gamma": 96.01}, "sites": [["Zr", "1a", 0, 0, 0], ["Zr", "2i", 0.1502, 0.5587, 0.1484], ["Zr", "2i", 0.1576, 0.7804, 0.4794], ["Zr", "2i", 0.2332, 0.1172, 0.7827], ["Zr", "2i", 0.3092, 0.1228, 0.2967], ["Zr", "2i", 0.3915, 0.3884, 0.6078], ["Zr", "2i", 0.4129, 0.7133, 0.921], ["Fe", "2i", 0.0685, 0.644, 0.6988]], "relaxed_in": "r²SCAN", "before_relaxation": {"source": "a calculated one from the Alexandria database", "space_group": "P-1", "cell": {"a": 5.719, "b": 5.732, "c": 10.547, "alpha": 105.03, "beta": 101.51, "gamma": 95.95}, "sites": [["Zr", "1a", 0, 0, 0], ["Zr", "2i", 0.151, 0.5567, 0.1486], ["Zr", "2i", 0.1517, 0.7757, 0.4815], ["Zr", "2i", 0.2364, 0.1197, 0.7844], ["Zr", "2i", 0.3033, 0.1232, 0.2961], ["Zr", "2i", 0.3948, 0.386, 0.6078], ["Zr", "2i", 0.4122, 0.7127, 0.9213], ["Fe", "2i", 0.0767, 0.6441, 0.7033]]}}, "run_times": {"relaxation_and_ground_state": ["The learned potential PET-OMat, first guess at the structure, which DFT may not use (15 atoms): 11 s on 4 vCPUs (AMD EPYC).", "r²SCAN single point, 31 runs: from 13 s (15 atoms, 36 k-points, spin-polarised) to 2.9 min (30 atoms, 180 k-points, spin-polarised) on 16 vCPUs (AMD EPYC), summing to 29 min.", "r²SCAN relaxation (15 atoms, 140 k-points, spin-polarised, 6 steps): 1.7 min on 16 vCPUs (AMD EPYC).", "r²SCAN single point with band energies (30 atoms, 180 k-points, bands at 202 k-points, spin-polarised): 3.9 min on 16 vCPUs (AMD EPYC).", "Together these used 9.2 vCPU-hours."]}}